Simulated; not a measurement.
{"case": "Cl as an interstitial at the interface of NiSi₀.₅Ge₀.₅(10-1) on Si₀.₅Ge₀.₅(111)", "method": "The results below are calculated by density functional theory, and not measured. Each follows the name of its functional. The learned potential PET-MAD relaxed 248 starting structures. From its lowest, the roomiest holes and displacements of the best, r²SCAN in our DFT code (PAW, 500 eV, Gaussian smearing of 0.1 eV) relaxed 27 to 0.02 eV/Å on a shifted 3×3 k-mesh, and gave the listed sites' values on 6×5. The slab has a dipole correction. Its two ends are held, at the distance that PET-MAD's relaxation or else the clean cell gave, unless r²SCAN's stress across it was over 0.3 GPa and so reset that. HSE06, also in our DFT code, ran on the whole cell at r²SCAN's structures. Its value is its difference from r²SCAN on 3×3, added to r²SCAN's. Taking that on 2×2 instead moves the energies and shifts that are given by up to 0.08 eV. For 3 of HSE06's sites our DFT code warned that a state with a gap or unpaired electrons might lie lower, which wasn't pursued. Band edges are the bulk crystal's in the same functional, placed in the cell by the potential at its atoms. For the lower density, only each region's lowest site, and any undistorted rival of a distorted one, were relaxed again by r²SCAN in a wider cell, with spin where they had it and values on 3×3. The meshes leave a change of under about 0.03 eV between the densities unresolved. A site has spin only where a moment is given. Nothing has spin–orbit coupling.", "check_against_measurements": "This method failed its check against measurements: r²SCAN missed 14 segregation and partition energies at silicides and germanides by 0.46 eV (root mean square), against 0.28 eV for guessing zero, though nearly all of those rest on one study each and about half weren't at equilibrium. Its shifts at the lowest site missed 22 measured changes in the effective barrier, mostly at unknown densities of dopant, by 0.26 eV, against 0.29 eV for guessing no change, and had the right sign for only 11 of the 15 that were 0.1 eV or more. No measurement tested the segregation energy from the semiconductor's interior, which site is lowest, the barriers themselves, or any value in HSE06 or at the lower density.", "numerical_checks": "In 24 cases at contacts, r²SCAN single points in VASP came within 0.08 eV of our DFT code's for one segregation energy each and any shift, and a finer k-mesh moved those by up to 0.04 eV. A longer search found no lower site for that energy but for a form of Se in Si that only a dense sheet can take. A slab thinner by a fifth moved four dopants' energies at one contact by up to 0.07 eV from the semiconductor's interior and 0.13 eV from the metal's.", "limits": "This is one ordered interface at 0 K, with one dopant atom in each cell. It has no steps, dislocations, vacancies, clusters or second phases, which can dominate a real sample, and nothing tests whether so much of the dopant would dissolve.", "interface": "Calculated figures here are r²SCAN's, unless another method is named. NiSi₀.₅Ge₀.₅ (MnP type, with a = 5.21, b = 3.38 and c = 5.72 Å before straining) is laid with its (10-1) face on Si₀.₅Ge₀.₅(111), and its [1 0 1] direction along the semiconductor's [0 −1 1]. The semiconductor has r²SCAN's own lattice, and the contact is strained to fit it, by +1.4% along that direction and +0.5% across it. That leaves it under a mean tension of 2.2 GPa, which a relaxed film lacks. That stress lowers a dopant's energy inside the contact by about 0.07 eV for each 5 Å³ that it adds, and does the opposite for one that shrinks the crystal. This orientation was picked because it fits a small cell, and needn't be the one in which a real film grows. The SiGe is an ordered stand-in for the random alloy, in which every atom has two Si and two Ge neighbours. The contact's Si and Ge are ordered too. The Si₀.₅Ge₀.₅ ends in a plane of 2 Ge and 2 Si. The next plane has 2 Si and 2 Ge, and the one over it 4 Ni and 2 Ge. At the interface, 2 Si and 1 Ge lie off the contact's own sites, and are counted with it. The bonds from the semiconductor to the contact, up to 1.2 times the sum of the covalent radii, are 2 Ge–Ge of 2.40 to 2.42 Å and 2 Si–Si of 2.38 to 2.44 Å. The slab has 30 Å of the semiconductor under 16 Å of the contact. The contact's far face is held on the strained crystal's sites, and is bare. Hydrogen closes every bond of the semiconductor's far face. The learned potential PET-MAD searched over where each crystal ends and how the two lie, with single atoms of Ni and Si added or removed, and r²SCAN relaxed 10 of its lowest structures. The lowest of those was taken. Short anneals with that potential then found no lower arrangement of the same atoms. The search may have missed a lower structure, and kept only abrupt ones, so any mixing or further reaction of the two crystals is left out. The structure wasn't compared with a measured one.", "definitions": "The segregation energy is that of the cell with Cl on the lowest site found at the interface, less that with it on the lowest found in one side's interior, both as an interstitial. It is negative where the dopant prefers the interface, which reaches from about 3.2 Å under the boundary to 3.6 Å over it. The boundary is the height at which Si₀.₅Ge₀.₅, below, meets NiSi₀.₅Ge₀.₅. The energies in sites count from that lowest site at the interface. Every cell is neutral and has one dopant, so in an interior too the dopants form a sheet. Its carriers can pass to the other side, 1 to 2 nm away, so that reference isn't a bulk crystal's at a set Fermi level. The shift is the doped cell's barrier for electrons less the clean cell's, from the electrostatic potential at the deep atoms of each side, so that it includes any band bending in the first 1 to 2 nm. The barrier for holes changes by as much the other way. A barrier lies between the Fermi level and a band edge of bulk Si₀.₅Ge₀.₅, and is negative where the Fermi level is in that band. It wasn't tried in place of Si, Ge or Ni, where it may lie lower.", "warnings": ["Some of these results are doubtful; see the notes after them."], "dopant_density_in_1e14_per_cm2": 1.88, "segregation_energy_eV": {"from the interior of Si₀.₅Ge₀.₅": {"r2SCAN": -2.26, "HSE06": -2.17}, "from the interior of NiSi₀.₅Ge₀.₅": {"r2SCAN": -3.81, "HSE06": -3.64}}, "electron_barrier_shift_eV": {"r2SCAN": 0.24, "HSE06": 0.29}, "lowest_site_at_the_interface": {"relaxed_in": "r2SCAN", "place": "the interface", "sort": "as an interstitial", "height_over_the_boundary_A": 1.2, "neighbours": "2 Ni at 2.28 to 2.30 Å and 1 Si at 2.54 Å", "largest_move_of_another_atom_A": 1.3}, "partition_energy_eV": {"inside NiSi₀.₅Ge₀.₅ less inside Si₀.₅Ge₀.₅": {"r2SCAN": 1.54, "HSE06": 1.47}}, "barriers_eV": {"r2SCAN": {"clean": {"for electrons": 0.35, "for holes": 0.25}, "doped": {"for electrons": 0.59, "for holes": 0.01}}, "HSE06": {"clean": {"for electrons": 0.48, "for holes": 0.44}, "doped": {"for electrons": 0.77, "for holes": 0.15}}}, "at_a_lower_density_in_r2SCAN": {"dopant_density_in_1e14_per_cm2": 0.94, "segregation_energy_eV": {"from the interior of Si₀.₅Ge₀.₅": -2.18, "from the interior of NiSi₀.₅Ge₀.₅": -3.86}, "electron_barrier_shift_eV": 0.11, "neighbours_at_the_interface": "1 Si at 2.28 Å and 2 Ni at 2.32 to 2.35 Å"}, "sites": [{"relaxed_in": "r2SCAN", "place": "the interior of Si₀.₅Ge₀.₅", "sort": "as an interstitial", "height_over_the_boundary_A": -16.0, "neighbours": "2 Si at 2.18 Å", "largest_move_of_another_atom_A": 0.7, "counts_as_the_interface": false, "energy_eV": {"r2SCAN": 2.3}, "raises_the_upper_ends_levels_against_the_lowers_by_eV": {"r2SCAN": 0.47}}, {"relaxed_in": "r2SCAN", "place": "the interior of Si₀.₅Ge₀.₅", "sort": "as an interstitial", "height_over_the_boundary_A": -16.0, "neighbours": "2 Si at 2.17 to 2.20 Å", "largest_move_of_another_atom_A": 0.7, "counts_as_the_interface": false, "energy_eV": {"r2SCAN": 2.26, "HSE06": 2.17}, "raises_the_upper_ends_levels_against_the_lowers_by_eV": {"r2SCAN": 0.46}}, {"relaxed_in": "r2SCAN", "place": "the interface", "sort": "as an interstitial", "height_over_the_boundary_A": 0.5, "neighbours": "1 Ge at 2.28 Å and 1 Ni at 2.40 Å", "largest_move_of_another_atom_A": 1.3, "counts_as_the_interface": true, "energy_eV": {"r2SCAN": 0.35}, "electron_barrier_shift_eV": {"r2SCAN": -0.23}}, {"relaxed_in": "r2SCAN", "place": "the interface", "sort": "as an interstitial", "height_over_the_boundary_A": 0.6, "neighbours": "1 Ni at 2.28 Å and 1 Ge at 2.52 Å", "counts_as_the_interface": true, "energy_eV": {"r2SCAN": 0.19}, "electron_barrier_shift_eV": {"r2SCAN": 0.17}}, {"relaxed_in": "r2SCAN", "place": "the interface", "sort": "as an interstitial", "height_over_the_boundary_A": 0.9, "neighbours": "1 Ni at 2.16 Å and 1 Si at 2.28 Å", "largest_move_of_another_atom_A": 0.8, "counts_as_the_interface": true, "energy_eV": {"r2SCAN": 0.23}, "electron_barrier_shift_eV": {"r2SCAN": 0.03}}, {"relaxed_in": "r2SCAN", "place": "the interface", "sort": "as an interstitial", "height_over_the_boundary_A": 1.2, "neighbours": "2 Ni at 2.28 to 2.30 Å and 1 Si at 2.54 Å", "largest_move_of_another_atom_A": 1.3, "counts_as_the_interface": true, "energy_eV": {"r2SCAN": 0.0, "HSE06": 0.0}, "electron_barrier_shift_eV": {"r2SCAN": 0.24, "HSE06": 0.29}}, {"relaxed_in": "r2SCAN", "place": "the interior of NiSi₀.₅Ge₀.₅", "sort": "as an interstitial", "height_over_the_boundary_A": 7.1, "neighbours": "1 Ni at 2.19 Å and 1 Si at 2.26 Å", "largest_move_of_another_atom_A": 1.9, "counts_as_the_interface": false, "energy_eV": {"r2SCAN": 3.83}}, {"relaxed_in": "r2SCAN", "place": "the interior of NiSi₀.₅Ge₀.₅", "sort": "as an interstitial", "height_over_the_boundary_A": 8.1, "neighbours": "1 Ni at 2.16 Å and 1 Si at 2.27 Å", "largest_move_of_another_atom_A": 2.0, "counts_as_the_interface": false, "energy_eV": {"r2SCAN": 3.81, "HSE06": 3.64}}], "change_in_an_electrons_potential_energy": {"about": "In r²SCAN, with the dopant on that lowest site: the median over the other atoms in slices of 4 Å, against the deep atoms of Si₀.₅Ge₀.₅.", "height_over_the_boundary_A": [-30, -26, -22, -18, -14, -10, -6, -2, 2, 6, 10, 14, 16], "eV": [0.0, 0.0, 0.0, 0.0, 0.0, 0.01, 0.01, 0.05, 0.13, -0.16, -0.23, -0.25, -0.25]}, "structures": {"about": "Cartesian positions in Å, both relaxed in r²SCAN. The doped one has the lowest site at the interface, and began from PET-MAD's relaxed structure. Atoms count from 1.", "cell": [[0.0, 6.7959, 0.0], [-7.8472, 0.0, 0.0], [0.0, 0.0, 61.7188]], "boundary_z": 38.8, "held_atoms": [1, 2, 3, 4, 13, 14, 15, 16, 25, 26, 27, 28, 126, 127, 128, 129, 130, 131, 132, 133, 145, 146, 147, 148, 149, 150, 151, 152], "clean": ["Si -3.906 2.321 8.062", "Ge -1.944 1.154 8.769", "Ge -1.944 5.625 8.037", "Si -3.906 4.532 8.863", "Si -3.904 4.570 11.219", "Ge -1.942 3.422 11.992", "Ge -1.942 1.106 11.210", "Si -3.903 6.789 12.037", "Si -3.902 0.033 14.403", "Ge -1.940 5.692 15.195", "Ge -1.940 3.374 14.430", "Si -3.901 2.250 15.237", "Si -7.829 2.321 8.062", "Ge -5.868 1.154 8.769", "Ge -5.868 5.625 8.037", "Si -7.829 4.532 8.863", "Si -7.827 4.570 11.219", "Ge -5.865 3.422 11.992", "Ge -5.865 1.106 11.210", "Si -7.827 6.789 12.037", "Si -7.825 0.033 14.403", "Ge -5.863 5.692 15.195", "Ge -5.864 3.374 14.430", "Si -7.825 2.250 15.237", "H -3.906 2.386 6.569", "H -1.944 5.560 6.500", "H -7.829 2.386 6.569", "H -5.867 5.560 6.500", "Si -3.900 2.293 17.605", "Ge -1.938 1.160 18.400", "Ge -1.938 5.640 17.634", "Si -3.900 4.512 18.438", "Si -3.898 4.554 20.808", "Ge -1.935 3.423 21.605", "Ge -1.936 1.108 20.837", "Si -3.897 6.775 21.639", "Si -3.896 0.022 24.008", "Ge -1.933 5.687 24.804", "Ge -1.933 3.370 24.044", "Si -3.894 2.240 24.847", "Si -3.891 2.283 27.218", "Ge -1.930 1.147 28.023", "Ge -1.931 5.635 27.240", "Si -3.897 4.510 28.033", "Si -3.898 4.558 30.398", "Ge -1.944 3.420 31.182", "Ge -1.926 1.091 30.467", "Si -3.894 6.763 31.275", "Si -3.888 0.005 33.658", "Ge -1.907 5.667 34.411", "Ge -1.955 3.369 33.606", "Si -3.898 2.238 34.457", "Si -7.823 2.293 17.605", "Ge -5.861 1.160 18.401", "Ge -5.861 5.640 17.634", "Si -7.823 4.512 18.437", "Si -7.821 4.554 20.807", "Ge -5.859 3.422 21.607", "Ge -5.859 1.108 20.838", "Si -7.821 6.775 21.637", "Si -7.820 0.023 24.006", "Ge -5.859 5.688 24.803", "Ge -5.857 3.370 24.046", "Si -7.819 2.240 24.847", "Si -7.817 2.281 27.219", "Ge -5.852 1.153 28.017", "Ge -5.859 5.638 27.238", "Si -7.817 4.505 28.041", "Si -7.816 4.548 30.409", "Ge -5.849 3.424 31.203", "Ge -5.847 1.101 30.457", "Si -7.800 6.758 31.264", "Si -7.788 0.004 33.639", "Ge -5.835 5.655 34.498", "Ge -5.850 3.370 33.639", "Si 0.010 2.257 34.374", "Si -3.887 2.290 36.835", "Ge -1.939 1.128 37.555", "Ge -1.864 5.598 36.844", "Si -3.779 4.477 37.743", "Si -3.250 4.398 40.062", "Ge -1.366 1.008 39.908", "Si -0.017 2.304 36.712", "Ge -5.905 1.178 37.484", "Ge -5.824 5.570 36.982", "Si -7.809 4.441 37.780", "Si -0.032 4.397 40.213", "Ge -6.777 1.083 39.715", "Ni -7.041 1.016 43.625", "Ni -2.861 2.677 43.672", "Ni -1.629 2.956 41.282", "Ni -5.666 0.993 41.605", "Si -1.393 1.013 42.777", "Ge -4.016 2.609 41.501", "Si -7.208 2.757 42.037", "Ge -4.613 1.006 43.746", "Ni -5.162 2.776 45.259", "Ni -1.363 1.008 45.104", "Si -4.884 1.009 46.758", "Ge -7.519 2.696 45.303", "Si -2.892 2.709 45.951", "Ni -6.908 4.399 43.721", "Ni -2.855 6.140 43.669", "Ni -1.629 5.855 41.274", "Ni -5.728 4.419 41.356", "Si -1.311 4.407 43.018", "Ge -4.003 6.200 41.497", "Si -7.222 6.054 42.050", "Ge -4.546 4.410 43.537", "Ni -5.162 6.037 45.263", "Ni -1.386 4.408 45.219", "Si -4.858 4.407 46.818", "Ge -7.516 6.117 45.295", "Si -2.891 6.105 45.949", "Ni -2.613 1.008 47.487", "Ni -6.414 2.699 47.554", "Ge -0.268 1.008 47.418", "Ni -6.165 1.009 51.337", "Ni -2.096 2.706 51.377", "Ni -0.865 2.705 49.052", "Ni -4.913 1.009 49.025", "Si -0.564 1.009 50.609", "Ge -3.216 2.701 49.153", "Si -6.453 2.704 49.809", "Ge -3.811 1.009 51.281", "Ni -1.909 1.009 55.179", "Ni -5.703 2.708 55.219", "Ni -4.457 2.708 52.899", "Ni -0.663 1.009 52.860", "Si -4.171 1.009 54.442", "Ge -6.812 2.708 52.979", "Si -2.195 2.708 53.636", "Ge -7.401 1.009 55.099", "Ni -2.597 4.407 47.527", "Ni -6.414 6.115 47.555", "Ge -0.247 4.408 47.432", "Ni -6.166 4.407 51.332", "Ni -2.096 6.108 51.377", "Ni -0.865 6.108 49.052", "Ni -4.912 4.407 49.046", "Si -0.570 4.407 50.609", "Ge -3.217 6.112 49.153", "Si -6.453 6.110 49.809", "Ge -3.807 4.407 51.290", "Ni -1.909 4.407 55.179", "Ni -5.703 6.106 55.219", "Ni -4.457 6.106 52.899", "Ni -0.663 4.407 52.860", "Si -4.171 4.407 54.442", "Ge -6.812 6.106 52.979", "Si -2.195 6.106 53.636", "Ge -7.401 4.407 55.099"], "doped": ["Si -3.906 2.321 7.697", "Ge -1.944 1.154 8.404", "Ge -1.944 5.625 7.672", "Si -3.906 4.532 8.497", "Si -3.905 4.572 10.855", "Ge -1.943 3.425 11.631", "Ge -1.943 1.108 10.847", "Si -3.905 6.792 11.675", "Si -3.905 0.037 14.043", "Ge -1.943 5.696 14.836", "Ge -1.943 3.378 14.071", "Si -3.905 2.254 14.880", "Si -7.829 2.321 7.697", "Ge -5.868 1.154 8.404", "Ge -5.868 5.625 7.672", "Si -7.829 4.532 8.497", "Si -7.829 4.572 10.855", "Ge -5.867 3.424 11.631", "Ge -5.867 1.108 10.847", "Si -7.829 6.792 11.675", "Si -7.828 0.037 14.043", "Ge -5.866 5.696 14.837", "Ge -5.867 3.378 14.071", "Si -7.828 2.254 14.880", "H -3.906 2.386 6.203", "H -1.944 5.560 6.135", "H -7.829 2.386 6.203", "H -5.867 5.560 6.135", "Si -3.904 2.298 17.250", "Ge -1.943 1.165 18.048", "Ge -1.942 5.646 17.277", "Si -3.904 4.518 18.082", "Si -3.903 4.563 20.453", "Ge -1.942 3.431 21.255", "Ge -1.942 1.115 20.488", "Si -3.904 6.782 21.291", "Si -3.904 0.030 23.663", "Ge -1.941 5.696 24.465", "Ge -1.941 3.381 23.696", "Si -3.905 2.252 24.495", "Si -3.905 2.297 26.866", "Ge -1.938 1.173 27.657", "Ge -1.941 5.647 26.906", "Si -3.904 4.516 27.704", "Si -3.904 4.563 30.076", "Ge -1.951 3.439 30.895", "Ge -1.933 1.131 30.092", "Si -3.875 6.788 30.900", "Si -3.857 0.041 33.269", "Ge -1.931 5.698 34.176", "Ge -1.962 3.392 33.347", "Si -3.910 2.236 34.166", "Si -7.828 2.298 17.250", "Ge -5.866 1.165 18.048", "Ge -5.866 5.646 17.277", "Si -7.828 4.518 18.082", "Si -7.828 4.562 20.453", "Ge -5.865 3.432 21.251", "Ge -5.866 1.115 20.487", "Si -7.827 6.782 21.290", "Si -7.827 0.030 23.662", "Ge -5.866 5.695 24.463", "Ge -5.864 3.382 23.690", "Si -7.824 2.252 24.493", "Si -7.821 2.297 26.864", "Ge -5.864 1.160 27.672", "Ge -5.867 5.643 26.903", "Si -7.828 4.512 27.709", "Si -7.830 4.555 30.084", "Ge -5.862 3.418 30.874", "Ge -5.859 1.105 30.114", "Si -7.838 6.779 30.902", "Si -7.845 0.029 33.270", "Ge -5.839 5.709 33.950", "Ge -5.865 3.360 33.314", "Si -0.001 2.247 34.101", "Si -3.922 2.274 36.567", "Ge -1.948 1.212 37.448", "Ge -1.863 5.656 36.673", "Si -3.926 4.519 37.292", "Si -4.485 4.572 39.594", "Ge -1.340 1.067 39.868", "Si -0.002 2.283 36.460", "Ge -5.920 1.144 37.276", "Ge -5.796 5.687 36.344", "Si -7.643 4.499 37.254", "Si 0.960 4.941 39.473", "Ge -6.762 0.582 39.543", "Ni -6.958 0.901 43.701", "Ni -2.895 2.722 43.718", "Ni -1.656 2.739 41.503", "Ni -5.690 1.116 41.535", "Si -1.368 0.996 42.900", "Ge -3.971 2.689 41.250", "Si -7.332 2.609 42.137", "Ge -4.578 1.017 43.602", "Ni -5.129 2.758 45.221", "Ni -1.351 1.013 45.169", "Si -4.875 1.011 46.739", "Ge -7.476 2.696 45.254", "Si -2.895 2.707 45.960", "Ni -6.912 4.447 43.697", "Ni -2.914 6.111 43.699", "Ni -1.627 6.103 41.481", "Ni -5.898 4.143 41.389", "Si -1.333 4.437 43.016", "Ge -3.940 6.405 41.091", "Si -7.156 6.075 41.942", "Ge -4.563 4.418 43.421", "Ni -5.152 6.068 45.203", "Ni -1.365 4.385 45.228", "Si -4.862 4.413 46.778", "Ge -7.518 6.082 45.337", "Si -2.895 6.093 45.942", "Ni -2.611 1.000 47.492", "Ni -6.396 2.702 47.547", "Ge -0.255 1.014 47.421", "Ni -6.158 1.010 51.333", "Ni -2.094 2.706 51.372", "Ni -0.856 2.705 49.060", "Ni -4.909 1.006 49.012", "Si -0.559 1.008 50.609", "Ge -3.212 2.701 49.146", "Si -6.440 2.705 49.801", "Ge -3.807 1.008 51.280", "Ni -1.909 1.009 55.179", "Ni -5.703 2.708 55.219", "Ni -4.457 2.708 52.899", "Ni -0.663 1.009 52.860", "Si -4.171 1.009 54.442", "Ge -6.812 2.708 52.979", "Si -2.195 2.708 53.637", "Ge -7.401 1.009 55.100", "Ni -2.602 4.405 47.526", "Ni -6.396 6.111 47.546", "Ge -0.244 4.399 47.434", "Ni -6.158 4.406 51.329", "Ni -2.094 6.108 51.376", "Ni -0.857 6.107 49.057", "Ni -4.908 4.409 49.027", "Si -0.562 4.408 50.609", "Ge -3.210 6.107 49.149", "Si -6.445 6.108 49.803", "Ge -3.804 4.407 51.287", "Ni -1.909 4.407 55.179", "Ni -5.703 6.106 55.219", "Ni -4.457 6.106 52.899", "Ni -0.663 4.407 52.860", "Si -4.171 4.407 54.442", "Ge -6.812 6.106 52.979", "Si -2.195 6.106 53.637", "Ge -7.401 4.407 55.100", "Cl -1.472 4.393 39.944"]}, "notes_on_the_results": {"warnings": ["In r²SCAN the Fermi level of the doped cell lies at or past a band edge of Si₀.₅Ge₀.₅. Carriers then limit the shift, which depends on the method's gap and the slab's thickness."]}, "run_times": ["r²SCAN relaxation in our DFT code, 49 runs (152 to 153 atoms): 246 to 1,324 s each on 16 vCPUs (AMD EPYC).", "search of the dopant's sites with the learned potential PET-MAD (152 atoms): 433 s on 16 vCPUs (Intel Xeon).", "r²SCAN relaxation in our DFT code, 8 runs (153 to 305 atoms): 370 to 799 s each on 32 vCPUs (AMD EPYC).", "r²SCAN single point in our DFT code, 19 runs (152 to 153 atoms): 92 to 564 s each on 16 vCPUs (AMD EPYC, Intel Xeon).", "HSE06 single point in our DFT code, 4 runs (152 to 153 atoms): 304 to 688 s each on 60 vCPUs (Intel Xeon).", "HSE06 single point in our DFT code, 4 runs (152 to 153 atoms): 180 to 246 s each on 32 vCPUs (AMD EPYC).", "r²SCAN single point in our DFT code, 4 runs (304 to 305 atoms): 423 to 671 s each on 32 vCPUs (AMD EPYC).", "r²SCAN band edges of a bulk crystal in our DFT code, 2 runs (4 atoms): 8 to 9 s each on 16 vCPUs (AMD EPYC).", "HSE06 band edges of a bulk crystal in our DFT code (4 atoms): 20 s on 16 vCPUs (AMD EPYC)."]}